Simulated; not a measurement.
{"formula": "SrHfV2O8", "space_group": "C2/m", "property": "band gap", "method": {"name": "HSE06, without phonons or spin–orbit coupling, but for the values that name the coupling", "program": "dft"}, "notes": ["HSE06's band edges were sought on its k-mesh, at points where the ground state's bands lie at or near their edges, and where its own levels pointed to a narrower gap. So a place that symmetry doesn't fix is usually taken from those bands, and is only rough.", "The change that spin–orbit coupling makes to the gap is from HSE06 made self-consistent with it.", "Coordinates of k are in the reciprocal axes of the conventional cell."], "structure": {"cell": {"a": 8.736, "b": 5.731, "c": 7.344, "beta": 91.18}, "sites": [["Sr", "2a", 0, 0, 0], ["Hf", "2c", 0, 0, 0.5], ["V", "4i", 0.366, 0, 0.7265], ["O", "4i", 0.2307, 0, 0.5578], ["O", "4i", 0.2875, 0, 0.9281], ["O", "8j", 0.025, 0.2449, 0.293]], "relaxed_in": "r²SCAN", "starting_structure": "a calculated one, made by putting other elements into a structure from the Materials Project or the Crystallography Open Database and relaxing it with the learned potential PET-OMat"}, "values": {"band_gap_eV": 4.61, "gap_type": "indirect", "valence_top_at": "zone-boundary point k = (0, 0, 0.5)", "conduction_bottom_at": "Γ", "least_direct_gap_eV": 4.72, "least_direct_gap_at": "near k = (0.04, 0, −0.34)", "band_gap_with_spin_orbit_eV": 4.61, "least_direct_gap_with_spin_orbit_eV": 4.72}, "ground_state": {"method": "r²SCAN", "program": "dft", "energy_above_hull_meV_per_atom": 1, "band_gap_eV": 3.47, "band_gap_with_spin_orbit_eV": 3.47, "magnetic_order": "none"}, "notes_on_the_results": {"on_the_method": {"known_error": "In our tests on 35 oxides of early transition metals to which it gave over 4 eV, HSE06's gap was always wider than the measured one, mostly an edge of absorption, by 1.0 eV on average."}}, "run_times": {"this_property": ["HSE06 single point with band energies, 2 runs (12 atoms): 13 s (24 k-points, bands at 1 k-point) and 18 s (36 k-points, bands at 5 k-points) on 16 vCPUs (AMD EPYC).", "HSE06+SOC single point with band energies (12 atoms, 24 k-points, bands at 1 k-point): 89 s on 16 vCPUs (AMD EPYC).", "Together these used 32 vCPU-minutes."]}}